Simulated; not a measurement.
{"series": "Responses to fields and strains: Fluorite oxides with 2 Gd on cation sites and 1 anion vacancy, in a cell of 32 formula units, as a (001) film at -1% strain", "what_changes": "the host", "about": "These values are gathered from the members' own records, and the series may have further members that aren't given here. A pair of members is compared in the methods that have both. The methods disagree on it if two put it in opposite orders, each by more than any stated margin, and it's otherwise too close to tell if one is within that margin. Signs are counted likewise. A percentage is null where the mean size is within the margin. Agreement between methods doesn't show that they're right.", "quantities": [{"quantity": "the polar phase's static permittivity normal to the film", "methods_and_checks": ["DFT, for one domain at 0 K, from structures that the learned potential PET-MAD proposed. Each functional has its own relaxations. Against measurements, the static permittivity of stress-free cells in r²SCAN+rVV10 had errors of −31 to +145% (8 values) in HfO2 and its alloys and −11 to +27% (6 values) in ZrO2 and its alloys."], "members": [{"member": "Hf0.5Zr0.5O2", "r²SCAN+rVV10": 24.6, "r²SCAN": 25.1, "PBEsol": 25.4, "LDA": 24.3}, {"member": "HfO2", "r²SCAN+rVV10": 21.9, "r²SCAN": 22.4, "PBEsol": 22.8, "LDA": 21.8}, {"member": "ZrO2", "r²SCAN+rVV10": 33.2, "r²SCAN": 32.4, "PBEsol": 33.4, "LDA": 67.2}], "agreement": {"margin": 0.3, "all methods": {"on_each_member's_sign": {"agree": 3, "disagree": 0}, "on_each_pair's_order": {"agree": 3, "disagree": 0}}, "r²SCAN against r²SCAN+rVV10": {"on_each_member's_sign": {"agree": 3, "disagree": 0}, "on_each_pair's_order": {"agree": 3, "disagree": 0}, "mean_difference": 0.0667, "mean_absolute_difference_as_percent_of_the_mean_size": 2.3, "mean_absolute_difference_in_changes_between_members_as_percent_of_their_mean_size": 11.5}, "PBEsol against r²SCAN+rVV10": {"on_each_member's_sign": {"agree": 3, "disagree": 0}, "on_each_pair's_order": {"agree": 3, "disagree": 0}, "mean_difference": 0.633, "mean_absolute_difference_as_percent_of_the_mean_size": 2.4, "mean_absolute_difference_in_changes_between_members_as_percent_of_their_mean_size": 6.2}, "LDA against r²SCAN+rVV10": {"on_each_member's_sign": {"agree": 3, "disagree": 0}, "on_each_pair's_order": {"agree": 3, "disagree": 0}, "mean_difference": 11.2, "mean_absolute_difference_as_percent_of_the_mean_size": 43.2, "mean_absolute_difference_in_changes_between_members_as_percent_of_their_mean_size": 303.5}}}, {"quantity": "the polar phase's e33, in C/m²", "methods_and_checks": ["DFT, for one domain at 0 K, from structures that the learned potential PET-MAD proposed. Each functional has its own relaxations. Signs are for an axis along the polarisation, as counted from the fluorite structure. This quantity wasn't checked against measurements in HfO2 or ZrO2."], "members": [{"member": "Hf0.5Zr0.5O2", "r²SCAN+rVV10": -1.27, "r²SCAN": -1.06, "PBEsol": -1.15, "LDA": -1.39}, {"member": "HfO2", "r²SCAN+rVV10": -1.17, "r²SCAN": -1.0, "PBEsol": -1.07, "LDA": -1.25}, {"member": "ZrO2", "r²SCAN+rVV10": -0.84, "r²SCAN": -0.62, "PBEsol": -0.76, "LDA": 0.8}], "agreement": {"margin": 0.015, "all methods": {"on_each_member's_sign": {"agree": 2, "disagree": 1}, "on_each_pair's_order": {"agree": 3, "disagree": 0}}, "r²SCAN against r²SCAN+rVV10": {"on_each_member's_sign": {"agree": 3, "disagree": 0}, "on_each_pair's_order": {"agree": 3, "disagree": 0}, "mean_difference": 0.2, "mean_absolute_difference_as_percent_of_the_mean_size": 18.3, "mean_absolute_difference_in_changes_between_members_as_percent_of_their_mean_size": 11.6}, "PBEsol against r²SCAN+rVV10": {"on_each_member's_sign": {"agree": 3, "disagree": 0}, "on_each_pair's_order": {"agree": 3, "disagree": 0}, "mean_difference": 0.1, "mean_absolute_difference_as_percent_of_the_mean_size": 9.1, "mean_absolute_difference_in_changes_between_members_as_percent_of_their_mean_size": 9.3}, "LDA against r²SCAN+rVV10": {"on_each_member's_sign": {"agree": 2, "disagree": 1}, "on_each_pair's_order": {"agree": 3, "disagree": 0}, "mean_difference": 0.48, "mean_absolute_difference_as_percent_of_the_mean_size": 56.1, "mean_absolute_difference_in_changes_between_members_as_percent_of_their_mean_size": 409.3}}}, {"quantity": "the polar phase's d33 with its plane clamped, in pm/V", "methods_and_checks": ["DFT, for one domain at 0 K, from structures that the learned potential PET-MAD proposed. Each functional has its own relaxations. Signs are for an axis along the polarisation, as counted from the fluorite structure. This quantity wasn't checked against measurements in HfO2 or ZrO2."], "members": [{"member": "Hf0.5Zr0.5O2", "r²SCAN+rVV10": -3.36, "r²SCAN": -2.76, "PBEsol": -3.11, "LDA": -3.64}, {"member": "HfO2", "r²SCAN+rVV10": -2.96, "r²SCAN": -2.51, "PBEsol": -2.8, "LDA": -3.15}, {"member": "ZrO2", "r²SCAN+rVV10": -2.2, "r²SCAN": -1.64, "PBEsol": -2.06, "LDA": 2.01}], "agreement": {"margin": 0.05, "all methods": {"on_each_member's_sign": {"agree": 2, "disagree": 1}, "on_each_pair's_order": {"agree": 3, "disagree": 0}}, "r²SCAN against r²SCAN+rVV10": {"on_each_member's_sign": {"agree": 3, "disagree": 0}, "on_each_pair's_order": {"agree": 3, "disagree": 0}, "mean_difference": 0.537, "mean_absolute_difference_as_percent_of_the_mean_size": 18.9, "mean_absolute_difference_in_changes_between_members_as_percent_of_their_mean_size": 12.9}, "PBEsol against r²SCAN+rVV10": {"on_each_member's_sign": {"agree": 3, "disagree": 0}, "on_each_pair's_order": {"agree": 3, "disagree": 0}, "mean_difference": 0.183, "mean_absolute_difference_as_percent_of_the_mean_size": 6.5, "mean_absolute_difference_in_changes_between_members_as_percent_of_their_mean_size": 9.5}, "LDA against r²SCAN+rVV10": {"on_each_member's_sign": {"agree": 2, "disagree": 1}, "on_each_pair's_order": {"agree": 3, "disagree": 0}, "mean_difference": 1.25, "mean_absolute_difference_as_percent_of_the_mean_size": 54.9, "mean_absolute_difference_in_changes_between_members_as_percent_of_their_mean_size": 387.1}}}, {"quantity": "the monoclinic phase's static permittivity normal to the film, with its long axis (when stress-free) along the film's normal and its twofold axis in the film's plane", "methods_and_checks": ["DFT, for one domain at 0 K, from structures that the learned potential PET-MAD proposed. Each functional has its own relaxations. Against measurements, the static permittivity of stress-free cells in r²SCAN+rVV10 had errors of −31 to +145% (8 values) in HfO2 and its alloys and −11 to +27% (6 values) in ZrO2 and its alloys."], "members": [{"member": "Hf0.5Zr0.5O2", "r²SCAN+rVV10": 15.4, "r²SCAN": 15.7, "PBEsol": 16.0, "LDA": 15.2}, {"member": "HfO2", "r²SCAN+rVV10": 14.5, "r²SCAN": 14.9, "PBEsol": 15.2, "LDA": 14.5}, {"member": "ZrO2", "r²SCAN+rVV10": 16.2, "r²SCAN": 16.6, "PBEsol": 16.8, "LDA": 15.9}], "agreement": {"margin": 0.2, "all methods": {"on_each_member's_sign": {"agree": 3, "disagree": 0}, "on_each_pair's_order": {"agree": 3, "disagree": 0}}, "r²SCAN against r²SCAN+rVV10": {"on_each_member's_sign": {"agree": 3, "disagree": 0}, "on_each_pair's_order": {"agree": 3, "disagree": 0}, "mean_difference": 0.367, "mean_absolute_difference_as_percent_of_the_mean_size": 2.4, "mean_absolute_difference_in_changes_between_members_as_percent_of_their_mean_size": 5.9}, "PBEsol against r²SCAN+rVV10": {"on_each_member's_sign": {"agree": 3, "disagree": 0}, "on_each_pair's_order": {"agree": 3, "disagree": 0}, "mean_difference": 0.633, "mean_absolute_difference_as_percent_of_the_mean_size": 4.1, "mean_absolute_difference_in_changes_between_members_as_percent_of_their_mean_size": 5.9}, "LDA against r²SCAN+rVV10": {"on_each_member's_sign": {"agree": 3, "disagree": 0}, "on_each_pair's_order": {"agree": 3, "disagree": 0}, "mean_difference": -0.167, "mean_absolute_difference_as_percent_of_the_mean_size": 1.1, "mean_absolute_difference_in_changes_between_members_as_percent_of_their_mean_size": 17.6}}}, {"quantity": "the tetragonal phase's static permittivity normal to the film, with its fourfold axis in the film's plane", "methods_and_checks": ["DFT, for one domain at 0 K, from structures that the learned potential PET-MAD proposed. Each functional has its own relaxations. Against measurements, the static permittivity of stress-free cells in r²SCAN+rVV10 had errors of −31 to +145% (8 values) in HfO2 and its alloys and −11 to +27% (6 values) in ZrO2 and its alloys."], "members": [{"member": "HfO2", "note": "In r²SCAN+rVV10 and r²SCAN the tetragonal cell has distorted with the cell's own period, and only 15 to 69% of the Hf and Zr that could have eight bonds keep them. That can halve its permittivity. The other methods are in a less distorted form. The tetragonal phase's atoms moved further after its cell was relaxed, which leaves a stress of 0.8 GPa in r²SCAN+rVV10.", "r²SCAN+rVV10": 50.1, "r²SCAN": 28.1, "PBEsol": 153.5, "LDA": 54.9}, {"member": "ZrO2", "r²SCAN+rVV10": 50.9, "r²SCAN": 58.5, "PBEsol": 54.3, "LDA": 43.4}], "agreement": {"margin": 0.4, "all methods": {"on_each_member's_sign": {"agree": 2, "disagree": 0}, "on_each_pair's_order": {"agree": 0, "disagree": 1}}, "r²SCAN against r²SCAN+rVV10": {"on_each_member's_sign": {"agree": 2, "disagree": 0}, "on_each_pair's_order": {"agree": 1, "disagree": 0}, "mean_difference": -7.2, "mean_absolute_difference_as_percent_of_the_mean_size": 29.3, "mean_absolute_difference_in_changes_between_members_as_percent_of_their_mean_size": 3700.0}, "PBEsol against r²SCAN+rVV10": {"on_each_member's_sign": {"agree": 2, "disagree": 0}, "on_each_pair's_order": {"agree": 0, "disagree": 1}, "mean_difference": 53.4, "mean_absolute_difference_as_percent_of_the_mean_size": 105.7, "mean_absolute_difference_in_changes_between_members_as_percent_of_their_mean_size": 12500.0}, "LDA against r²SCAN+rVV10": {"on_each_member's_sign": {"agree": 2, "disagree": 0}, "on_each_pair's_order": {"agree": 0, "disagree": 1}, "mean_difference": -1.35, "mean_absolute_difference_as_percent_of_the_mean_size": 12.2, "mean_absolute_difference_in_changes_between_members_as_percent_of_their_mean_size": 1537.5}}}]}